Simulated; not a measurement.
{"formula": "As2O3", "space_group": "P2_1/c", "property": "relaxed structure and formation energy", "method": {"name": "r²SCAN+rVV10", "program": "dft", "known_error": "On layered crystals in our tests, it missed measured formation enthalpies by 0.08 eV per atom and volumes by 1.9% on average. Its competing phases and elements may have used any of our builds. Put on one zero, their energies agreed within 0.13 meV per atom in nine of ten, but about one magnetic run in fifty ended in another state."}, "notes": ["A learned potential took the relaxation's first steps, and DFT finished it. No distortion of lower symmetry was looked for, except any that an order of spins or orbitals brings, so the crystal may be unstable against one.", "The hull is built from a list of measured and predicted phases of these elements, in the same method. Most of those were relaxed by a learned potential and then loosely by DFT, which in a few left the potential's cell as it was.", "A label such as As1 counts that element's sites, in the structure's order.", "The formation energy is relative to grey As and O₂ molecules.", "The gap in r²SCAN+rVV10 is typically 20 to 30% too narrow, by our tests."], "values": {"formation_energy_eV_per_atom": -1.3, "energy_above_hull_meV_per_atom": 0, "cohesive_energy_eV_per_atom": 4.23, "band_gap_eV": 4.2, "gap_is_direct": false, "least_direct_gap_eV": 4.36, "density_g_per_cm3": 4.29, "volume_Å3_per_atom": 15.32, "magnetic_order": "none", "dimensions_of_bonding": 2, "is_polar": false, "nearest_neighbours_Å": {"As–O": 1.78}, "neighbours": {"As1": "3 O (1 at 1.79, 1 at 1.80 and 1 at 1.81 Å) [AsO₃ trigonal pyramid]", "As2": "3 O (1 at 1.78, 1 at 1.79 and 1 at 1.80 Å) [AsO₃ trigonal pyramid]", "O1": "2 As at 1.79 and 1.81 Å (124° apart)", "O2": "2 As at 1.78 and 1.80 Å (134° apart)", "O3": "2 As at 1.79 and 1.80 Å (125° apart)"}, "lowest_mixture_of_other_formulas": [{"formula": "As4O7", "space_group": "P2_1/c", "share_of_atoms": 0.943, "formation_energy_eV_per_atom": -1.244, "structure_is_by_analogy": true}, {"formula": "As", "share_of_atoms": 0.057}], "energy_above_that_mixture_meV_per_atom": -127}, "measured": ["Measured at an unlisted temperature: a = 4.530 Å, b = 12.990 Å, c = 6.698 Å and β = 128.56° (Pertlik, Monatshefte für Chemie - Chemical Monthly, 1978; COD 9009693). The relaxed volume is 0.6% smaller. In the measured cell, the relaxed fractional coordinates put every atom within 0.08 Å of its measured place.", "The measured enthalpy of formation is −1.357 eV per atom, at 298 K, taken here to be of the form with space group P2_1/c (assessed by Robie and Hemingway, U.S. Geological Survey Bulletin 2131, 1995).", "The measured bulk modulus is 21 ± 1.1 GPa, by x-ray diffraction under pressure, on a powder (Guńka et al., 2021).", "The measured melting point is 586 K (assessed by Kracek, U.S. Geological Survey Bulletin 1144-D, 1963).", "The measured standard entropy is 22.66 J/(K·mol of atoms), at 298 K, from a table of assessed values (assessed by Robie and Hemingway, U.S. Geological Survey Bulletin 2131, 1995).", "The measured highest Raman-active phonon that isn't an LO mode is 814 cm⁻¹, by Raman scattering, on a natural crystal (Origlieri et al., The Mineralogical Record, 2009).", "A measured enthalpy of formation is usually for about 298 K, and from the elements in their standard states. It includes zero-point motion and the heat that the compound and its elements take up from 0 K, which a calculated formation energy leaves out.", "Measured: band gap 4.0 eV (monoclinic).", "Measured: cohesive energy 4.1007 eV per atom (claudetite, 0 K).", "Measured: density 4020 kg/m³ (monoclinic (claudetite II)).", "Measured: formation enthalpy -312.8 kcal/mol for As4O6 (monoclinic, 298 K).", "Measured: formation enthalpy -313 kcal/mol for As4O6, or -1.36 eV/atom (monoclinic, 298 K).", "Measured: formation enthalpy -653 kJ/mol (monoclinic, 298 K).", "Measured: volume 16.34 Å³/atom (298 K, diffraction).", "Measured: volume 15.30 Å³/atom (diffraction).", "Measured: volume 15.41 Å³/atom (diffraction)."], "structure": {"cell": {"a": 4.525, "b": 12.844, "c": 6.68, "beta": 127.92}, "sites": [["As", "4e", 0.1551, 0.1481, 0.1493], ["As", "4e", 0.2852, 0.099, 0.7413], ["O", "4e", -0.0006, 0.5997, 0.6564], ["O", "4e", 0.1408, 0.2176, 0.5678], ["O", "4e", 0.3129, 0.6399, 0.4491]], "relaxed_in": "r²SCAN+rVV10", "before_relaxation": {"source": "a measured one from the Crystallography Open Database", "space_group": "P2_1/c", "cell": {"a": 4.53, "b": 12.99, "c": 6.698, "beta": 128.56}, "sites": [["As", "4e", 0.1459, 0.1496, 0.1416], ["As", "4e", 0.2846, 0.1017, 0.7423], ["O", "4e", 0.01, 0.6025, 0.6613], ["O", "4e", 0.1271, 0.219, 0.5647], ["O", "4e", 0.3156, 0.6381, 0.4608]]}}, "notes_on_the_results": {"notes": ["Through its 3 O, each As shares corners with 3 As (As–O–As 124 to 134°).", "The strongest bonds, judged by their lengths, form layers, and the shortest contact between those is As–O at 3.27 Å.", "Another structure of this formula, one from the Materials Project in space group P2_1/c too but with its atoms arranged differently, lies 8 meV per atom above the crystal.", "No moments survive from a start with parallel spins.", "The band gap is indirect, from a point near k = (0.09, 0.06, 0.02) to a point near k = (0.37, 0, −0.62). The least direct gap lies at a point near k = (0.32, 0, −0.6). Here k is in the reciprocal axes of the conventional cell."]}, "run_times": {"relaxation_and_ground_state": ["r²SCAN+rVV10 single point (20 atoms, 30 k-points, spin-polarised): 30 s on 16 vCPUs (Intel Xeon).", "r²SCAN+rVV10 relaxation, 2 runs (20 atoms): 17 s (120 k-points, 2 steps) and 25 s (30 k-points, 8 steps) on 16 vCPUs (AMD EPYC).", "r²SCAN+rVV10 single point with band energies, 3 runs (20 atoms, 30 k-points): from 7 s (bands at 55 k-points) to 12 s (bands at 83 k-points) on 16 vCPUs (AMD EPYC), summing to 28 s.", "Together these used 27 vCPU-minutes."]}}